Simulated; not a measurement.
{"formula": "La2RuC", "space_group": "Immm", "property": "band gap", "method": {"name": "HSE06, without phonons or spin–orbit coupling", "program": "dft", "known_error": "In our tests HSE06 closed several narrow gaps, of up to 0.3 eV, and an optical one of 0.75 eV. A zero can also be false where the real crystal has a lower symmetry."}, "notes": ["The remaining notes are on the crystal's structure and ground state.", "r²SCAN+rVV10 can give a metal moments that are too large, or that the real one lacks, and can choose the wrong order."], "structure": {"cell": {"a": 3.746, "b": 3.9, "c": 14.362}, "sites": [["La", "4i", 0, 0, 0.3764], ["Ru", "2a", 0, 0, 0], ["C", "2d", 0.5, 0, 0.5]], "relaxed_in": "r²SCAN+rVV10", "starting_structure": "a calculated one from the Alexandria database"}, "values": {"band_gap_eV": 0.0}, "ground_state": {"method": "r²SCAN+rVV10", "program": "dft", "energy_above_hull_meV_per_atom": 122, "band_gap_eV": 0.0, "magnetic_order": "antiferromagnetic"}, "run_times": {"this_property": ["HSE06 single point with band energies (8 atoms, 96 k-points, bands at 8 k-points, spin-polarised): 62 s on 16 vCPUs (AMD EPYC)."]}}